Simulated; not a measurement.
{"material": "amorphous Hf₀.₉P₀.₁O₂.₀₅ on GaN", "family": "amorphous insulators on GaN and silicon carbide", "design": {"channel": "GaN", "host": "Hf", "guest": "P", "share": 0.1, "nitrogen": 0}, "what": "one periodic stack of amorphous Hf₀.₉P₀.₁O₂.₀₅ and GaN(0001), with two interfaces", "formula": "Ga120Hf32H18N120O83P4", "method": "Quenched from the melt with the learned potential PET-MAD, and partly relaxed in r²SCAN with the channel's inner planes held. The barriers use this stack's line-up, HSE06 edges for the channel, and dielectric-dependent PBE0 edges for the vibrating glass. The channel is two mirrored halves, whose backs are capped with hydrogen and face each other across a gap.", "check_against_measurements": {"summary": "Barriers for holes were compared with 18 photoemission values from three groups, mostly of simple oxides on GaN. A change of insulator within one group's values was 0.63 eV off, against 1.03 eV for predicting no change, but among the metal oxides alone it was hardly better than predicting no change. Barriers for electrons failed the same check (1.6 eV off, no better than no change), and oxynitrides, the interface's own dipole and the other properties are unchecked.", "properties": {"barrier for holes": {"bar": "missed, with an error in a change of 0.63 eV, where 0.5 was allowed and predicting no change gives 1.03", "least_change_taken_as_resolved": "0.65 eV"}}, "failed": {"barrier for electrons": "an error in a change of 1.63 eV, against a bar of 0.50 and 1.60 for predicting no change"}}, "known_limit": "Against 12 measured cases on GaN and SiC, ten of this method's conduction edges were within about 0.8 eV, as often high as low. MgO's was about 3 eV too low, and that of an oxide of Al and Ti 1.5 eV too high. So a change in the barrier for electrons between insulators was no better than predicting none.", "caveats": ["By our own rule, a cell is partly crystallised if its cations' strongest Bragg peak is over half a perfect crystal's. Glassy ones have 0.15 to 0.4 of it, and some lie between.", "The hybrid's gaps of these glasses can miss those of real films by about 2 eV either way. Silica's is 9.9 eV against a measured 8.9 (Afanas'ev and Stesmans, 2000), and MgO's barriers on GaN are 2.3 eV for holes and 0.1 for electrons, against a measured 1.2 and 2.8 (Supardan and colleagues, 2019)."], "against_photoemission": "This very pair wasn't compared. In the check's HfO₂ on GaN, the barrier for holes is 0.31 eV above the median of 2 series of measurements (whose values span 1.3 eV). This design may miss by another amount.", "quench_ps": 13.8, "partly_crystallised": false, "strongest_bragg_peak_of_the_cations": 0.25, "barriers_ev": {"electrons": 2.153, "holes": 1.089}, "r2scan_gap_at_one_k_point_ev": 2.131, "largest_force_left_ev_angstrom": 0.077, "structure_from_learned_potential": {"lattice_angstrom": [[9.567, 5.524, 0.0], [-9.567, 5.524, 0.0], [0.0, 0.0, 45.936]], "sites_fractional": [["Ga", 0.0024, 0.5013, 0.6075], ["Ga", 0.1653, 0.8356, 0.6138], ["Ga", 0.002, 0.0071, 0.6094], ["Ga", 0.167, 0.3359, 0.61], ["Ga", 0.3333, 0.6685, 0.6118], ["Ga", 0.3343, 0.169, 0.6086], ["Ga", 0.5023, 0.5009, 0.6117], ["Ga", 0.6716, 0.8344, 0.6113], ["Ga", 0.499, 0.0008, 0.6106], ["Ga", 0.6697, 0.331, 0.612], ["Ga", 0.842, 0.6653, 0.6138], ["Ga", 0.8325, 0.1655, 0.6082], ["N", 0.1687, 0.6736, 0.5969], ["N", 0.3314, 0.9988, 0.5973], ["N", 0.1711, 0.1727, 0.5955], ["N", 0.3357, 0.503, 0.5971], ["N", 0.5027, 0.8344, 0.5984], ["N", 0.5052, 0.3344, 0.5974], ["N", 0.6729, 0.6664, 0.599], ["N", 0.8313, 0.9984, 0.5955], ["N", 0.6645, 0.1655, 0.5962], ["N", 0.8317, 0.4975, 0.5967], ["N", 0.0013, 0.8368, 0.5984], ["N", 0.0009, 0.3314, 0.5955], ["Ga", 0.1677, 0.6688, 0.5545], ["Ga", 0.3324, 0.9989, 0.5545], ["Ga", 0.1671, 0.1677, 0.5536], ["Ga", 0.3338, 0.5005, 0.5546], ["Ga", 0.5006, 0.8334, 0.555], ["Ga", 0.5014, 0.3339, 0.5546], ["Ga", 0.6682, 0.6665, 0.5554], ["Ga", 0.8327, 0.9992, 0.5537], ["Ga", 0.666, 0.1669, 0.554], ["Ga", 0.8322, 0.4997, 0.5543], ["Ga", 0.0003, 0.8332, 0.5552], ["Ga", 0.0005, 0.3328, 0.5534], ["N", 0.0, 0.5, 0.5403], ["N", 0.1667, 0.8333, 0.5403], ["N", 0.0, 0.0, 0.5403], ["N", 0.1667, 0.3333, 0.5403], ["N", 0.3333, 0.6667, 0.5403], ["N", 0.3333, 0.1667, 0.5403], ["N", 0.5, 0.5, 0.5403], ["N", 0.6667, 0.8333, 0.5403], ["N", 0.5, 0.0, 0.5403], ["N", 0.6667, 0.3333, 0.5403], ["N", 0.8333, 0.6667, 0.5403], ["N", 0.8333, 0.1667, 0.5403], ["Ga", 0.0, 0.5, 0.4977], ["Ga", 0.1667, 0.8333, 0.4977], ["Ga", 0.0, 0.0, 0.4977], ["Ga", 0.1667, 0.3333, 0.4977], ["Ga", 0.3333, 0.6667, 0.4977], ["Ga", 0.3333, 0.1667, 0.4977], ["Ga", 0.5, 0.5, 0.4977], ["Ga", 0.6667, 0.8333, 0.4977], ["Ga", 0.5, 0.0, 0.4977], ["Ga", 0.6667, 0.3333, 0.4977], ["Ga", 0.8333, 0.6667, 0.4977], ["Ga", 0.8333, 0.1667, 0.4977], ["N", 0.1667, 0.6667, 0.4838], ["N", 0.3333, 1.0, 0.4838], ["N", 0.1667, 0.1667, 0.4838], ["N", 0.3333, 0.5, 0.4838], ["N", 0.5, 0.8333, 0.4838], ["N", 0.5, 0.3333, 0.4838], ["N", 0.6667, 0.6667, 0.4838], ["N", 0.8333, 1.0, 0.4838], ["N", 0.6667, 0.1667, 0.4838], ["N", 0.8333, 0.5, 0.4838], ["N", 0.0, 0.8333, 0.4838], ["N", 1.0, 0.3333, 0.4838], ["Ga", 0.1667, 0.6667, 0.4412], ["Ga", 0.3333, 1.0, 0.4412], ["Ga", 0.1667, 0.1667, 0.4412], ["Ga", 0.3333, 0.5, 0.4412], ["Ga", 0.5, 0.8333, 0.4412], ["Ga", 0.5, 0.3333, 0.4412], ["Ga", 0.6667, 0.6667, 0.4412], ["Ga", 0.8333, 1.0, 0.4412], ["Ga", 0.6667, 0.1667, 0.4412], ["Ga", 0.8333, 0.5, 0.4412], ["Ga", 0.0, 0.8333, 0.4412], ["Ga", 1.0, 0.3333, 0.4412], ["N", 0.0, 0.5, 0.4272], ["N", 0.1667, 0.8333, 0.4272], ["N", 0.0, 0.0, 0.4272], ["N", 0.1667, 0.3333, 0.4272], ["N", 0.3333, 0.6667, 0.4272], ["N", 0.3333, 0.1667, 0.4272], ["N", 0.5, 0.5, 0.4272], ["N", 0.6667, 0.8333, 0.4272], ["N", 0.5, 0.0, 0.4272], ["N", 0.6667, 0.3333, 0.4272], ["N", 0.8333, 0.6667, 0.4272], ["N", 0.8333, 0.1667, 0.4272], ["Ga", 0.0, 0.5, 0.3846], ["Ga", 0.1667, 0.8333, 0.3846], ["Ga", 0.0, 0.0, 0.3846], ["Ga", 0.1667, 0.3333, 0.3846], ["Ga", 0.3333, 0.6667, 0.3846], ["Ga", 0.3333, 0.1667, 0.3846], ["Ga", 0.5, 0.5, 0.3846], ["Ga", 0.6667, 0.8333, 0.3846], ["Ga", 0.5, 0.0, 0.3846], ["Ga", 0.6667, 0.3333, 0.3846], ["Ga", 0.8333, 0.6667, 0.3846], ["Ga", 0.8333, 0.1667, 0.3846], ["N", 0.1667, 0.6667, 0.3707], ["N", 0.3333, 1.0, 0.3707], ["N", 0.1667, 0.1667, 0.3707], ["N", 0.3333, 0.5, 0.3707], ["N", 0.5, 0.8333, 0.3707], ["N", 0.5, 0.3333, 0.3707], ["N", 0.6667, 0.6667, 0.3707], ["N", 0.8333, 1.0, 0.3707], ["N", 0.6667, 0.1667, 0.3707], ["N", 0.8333, 0.5, 0.3707], ["N", 0.0, 0.8333, 0.3707], ["N", 1.0, 0.3333, 0.3707], ["H", 0.3333, 1.0, 0.3485], ["H", 0.1667, 0.1667, 0.3485], ["H", 0.3333, 0.5, 0.3485], ["H", 0.5, 0.8333, 0.3485], ["H", 0.6667, 0.6667, 0.3485], ["H", 0.6667, 0.1667, 0.3485], ["H", 0.8333, 0.5, 0.3485], ["H", 0.0, 0.8333, 0.3485], ["H", 1.0, 0.3333, 0.3485], ["Ga", 0.9966, 0.4975, 0.0021], ["Ga", 0.1608, 0.8317, 0.0027], ["Ga", 0.9997, 0.9962, 0.9996], ["Ga", 0.1636, 0.3332, 0.0014], ["Ga", 0.3298, 0.6649, 0.0017], ["Ga", 0.3365, 0.1667, 0.9993], ["Ga", 0.497, 0.4953, 0.0015], ["Ga", 0.663, 0.8331, 0.9992], ["Ga", 0.4988, 0.9951, 0.9991], ["Ga", 0.6642, 0.3314, 0.9998], ["Ga", 0.8276, 0.665, 0.0001], ["Ga", 0.8322, 0.1671, 0.0007], ["N", 0.1619, 0.6645, 0.0148], ["N", 0.333, 0.9982, 0.0136], ["N", 0.1667, 0.1658, 0.0124], ["N", 0.3287, 0.4973, 0.015], ["N", 0.4977, 0.8299, 0.0145], ["N", 0.4983, 0.3294, 0.0149], ["N", 0.661, 0.6661, 0.0142], ["N", 0.834, 0.0006, 0.013], ["N", 0.6652, 0.1641, 0.0136], ["N", 0.8309, 0.4991, 0.0136], ["N", 0.9945, 0.831, 0.0153], ["N", 0.997, 0.3316, 0.0151], ["Ga", 0.1663, 0.6664, 0.0572], ["Ga", 0.3343, 0.0004, 0.0563], ["Ga", 0.167, 0.1663, 0.056], ["Ga", 0.3331, 0.4998, 0.057], ["Ga", 0.5003, 0.8332, 0.0566], ["Ga", 0.4998, 0.3326, 0.0568], ["Ga", 0.6659, 0.667, 0.0564], ["Ga", 0.8335, 0.9999, 0.0561], ["Ga", 0.6663, 0.1663, 0.0562], ["Ga", 0.8326, 0.5, 0.0564], ["Ga", 0.9989, 0.833, 0.0571], ["Ga", 0.9996, 0.3329, 0.0573], ["N", 0.0, 0.5, 0.0705], ["N", 0.1667, 0.8333, 0.0705], ["N", 0.0, 0.0, 0.0705], ["N", 0.1667, 0.3333, 0.0705], ["N", 0.3333, 0.6667, 0.0705], ["N", 0.3333, 0.1667, 0.0705], ["N", 0.5, 0.5, 0.0705], ["N", 0.6667, 0.8333, 0.0705], ["N", 0.5, 0.0, 0.0705], ["N", 0.6667, 0.3333, 0.0705], ["N", 0.8333, 0.6667, 0.0705], ["N", 0.8333, 0.1667, 0.0705], ["Ga", 0.0, 0.5, 0.1131], ["Ga", 0.1667, 0.8333, 0.1131], ["Ga", 0.0, 0.0, 0.1131], ["Ga", 0.1667, 0.3333, 0.1131], ["Ga", 0.3333, 0.6667, 0.1131], ["Ga", 0.3333, 0.1667, 0.1131], ["Ga", 0.5, 0.5, 0.1131], ["Ga", 0.6667, 0.8333, 0.1131], ["Ga", 0.5, 0.0, 0.1131], ["Ga", 0.6667, 0.3333, 0.1131], ["Ga", 0.8333, 0.6667, 0.1131], ["Ga", 0.8333, 0.1667, 0.1131], ["N", 0.1667, 0.6667, 0.127], ["N", 0.3333, 1.0, 0.127], ["N", 0.1667, 0.1667, 0.127], ["N", 0.3333, 0.5, 0.127], ["N", 0.5, 0.8333, 0.127], ["N", 0.5, 0.3333, 0.127], ["N", 0.6667, 0.6667, 0.127], ["N", 0.8333, 1.0, 0.127], ["N", 0.6667, 0.1667, 0.127], ["N", 0.8333, 0.5, 0.127], ["N", 0.0, 0.8333, 0.127], ["N", 1.0, 0.3333, 0.127], ["Ga", 0.1667, 0.6667, 0.1696], ["Ga", 0.3333, 1.0, 0.1696], ["Ga", 0.1667, 0.1667, 0.1696], ["Ga", 0.3333, 0.5, 0.1696], ["Ga", 0.5, 0.8333, 0.1696], ["Ga", 0.5, 0.3333, 0.1696], ["Ga", 0.6667, 0.6667, 0.1696], ["Ga", 0.8333, 1.0, 0.1696], ["Ga", 0.6667, 0.1667, 0.1696], ["Ga", 0.8333, 0.5, 0.1696], ["Ga", 0.0, 0.8333, 0.1696], ["Ga", 1.0, 0.3333, 0.1696], ["N", 0.0, 0.5, 0.1836], ["N", 0.1667, 0.8333, 0.1836], ["N", 0.0, 0.0, 0.1836], ["N", 0.1667, 0.3333, 0.1836], ["N", 0.3333, 0.6667, 0.1836], ["N", 0.3333, 0.1667, 0.1836], ["N", 0.5, 0.5, 0.1836], ["N", 0.6667, 0.8333, 0.1836], ["N", 0.5, 0.0, 0.1836], ["N", 0.6667, 0.3333, 0.1836], ["N", 0.8333, 0.6667, 0.1836], ["N", 0.8333, 0.1667, 0.1836], ["Ga", 0.0, 0.5, 0.2262], ["Ga", 0.1667, 0.8333, 0.2262], ["Ga", 0.0, 0.0, 0.2262], ["Ga", 0.1667, 0.3333, 0.2262], ["Ga", 0.3333, 0.6667, 0.2262], ["Ga", 0.3333, 0.1667, 0.2262], ["Ga", 0.5, 0.5, 0.2262], ["Ga", 0.6667, 0.8333, 0.2262], ["Ga", 0.5, 0.0, 0.2262], ["Ga", 0.6667, 0.3333, 0.2262], ["Ga", 0.8333, 0.6667, 0.2262], ["Ga", 0.8333, 0.1667, 0.2262], ["N", 0.1667, 0.6667, 0.2401], ["N", 0.3333, 1.0, 0.2401], ["N", 0.1667, 0.1667, 0.2401], ["N", 0.3333, 0.5, 0.2401], ["N", 0.5, 0.8333, 0.2401], ["N", 0.5, 0.3333, 0.2401], ["N", 0.6667, 0.6667, 0.2401], ["N", 0.8333, 1.0, 0.2401], ["N", 0.6667, 0.1667, 0.2401], ["N", 0.8333, 0.5, 0.2401], ["N", 0.0, 0.8333, 0.2401], ["N", 1.0, 0.3333, 0.2401], ["H", 0.3333, 1.0, 0.2623], ["H", 0.1667, 0.1667, 0.2623], ["H", 0.3333, 0.5, 0.2623], ["H", 0.5, 0.8333, 0.2623], ["H", 0.6667, 0.6667, 0.2623], ["H", 0.6667, 0.1667, 0.2623], ["H", 0.8333, 0.5, 0.2623], ["H", 0.0, 0.8333, 0.2623], ["H", 1.0, 0.3333, 0.2623], ["O", 0.6923, 0.3165, 0.6537], ["Hf", 0.3301, 0.0343, 0.6772], ["O", 0.7813, 0.9479, 0.9058], ["O", 0.5281, 0.6455, 0.9144], ["O", 0.9676, 0.3448, 0.6919], ["O", 0.5526, 0.3282, 0.8086], ["O", 0.1445, 0.3538, 0.8624], ["O", 0.1729, 0.8675, 0.6552], ["O", 0.1884, 0.2893, 0.8055], ["O", 0.6883, 0.8675, 0.959], ["O", 0.6786, 0.8307, 0.652], ["O", 0.5992, 0.3849, 0.8958], ["O", 0.8663, 0.17, 0.7481], ["Hf", 0.1856, 0.9919, 0.9342], ["O", 0.988, 0.7351, 0.7383], ["Hf", 0.4028, 0.994, 0.8809], ["O", 0.0086, 0.5198, 0.7482], ["O", 0.1739, 0.9645, 0.7074], ["Hf", 0.7505, 0.475, 0.7985], ["O", 0.0058, 0.4791, 0.6465], ["O", 0.577, 0.1247, 0.9115], ["P", 0.9964, 0.3382, 0.9468], ["O", 0.3256, 0.271, 0.8493], ["O", 0.894, 0.6469, 0.6516], ["Hf", 0.3281, 0.3335, 0.6733], ["Hf", 0.8374, 0.3273, 0.7517], ["Hf", 0.8621, 0.4646, 0.6775], ["O", 0.2611, 0.8502, 0.8568], ["O", 0.0055, 0.0655, 0.646], ["O", 0.3193, 0.6111, 0.8585], ["O", 0.7643, 0.0005, 0.6935], ["Hf", 0.1906, 0.2053, 0.882], ["Hf", 0.171, 0.7725, 0.8199], ["O", 0.6403, 0.7278, 0.7019], ["Hf", 0.3098, 0.4506, 0.8313], ["O", 0.2646, 0.3439, 0.747], ["O", 0.6213, 0.863, 0.7795], ["P", 0.0505, 0.6698, 0.7583], ["O", 0.4845, 0.1378, 0.8475], ["Hf", 0.5364, 0.2358, 0.7344], ["O", 0.3046, 0.647, 0.9621], ["Hf", 0.9031, 0.629, 0.8718], ["O", 0.3123, 0.4836, 0.7012], ["Hf", 0.1661, 0.6847, 0.9359], ["O", 0.3312, 0.1238, 0.9004], ["O", 0.2095, 0.7604, 0.7616], ["O", 0.337, 0.1448, 0.9583], ["Hf", 0.5106, 0.7013, 0.8757], ["O", 0.6923, 0.807, 0.8516], ["Hf", 0.7221, 0.6357, 0.7344], ["O", 0.5035, 0.877, 0.8924], ["Hf", 0.5377, 0.3538, 0.8546], ["O", 0.3069, 0.6583, 0.651], ["O", 0.459, 0.6303, 0.8062], ["Hf", 0.8311, 0.9903, 0.7633], ["O", 0.1309, 0.1925, 0.6999], ["O", 0.4908, 0.0687, 0.7055], ["O", 0.0083, 0.975, 0.959], ["O", 0.1386, 0.8184, 0.9627], ["Hf", 0.662, 0.136, 0.6765], ["O", 0.8461, 0.7408, 0.8996], ["O", 0.0155, 0.5977, 0.9046], ["O", 0.7004, 0.429, 0.7529], ["Hf", 0.162, 0.5248, 0.6757], ["Hf", 0.6282, 0.9808, 0.9272], ["O", 0.8074, 0.5853, 0.7019], ["Hf", 0.671, 0.7564, 0.8075], ["O", 0.4787, 0.4707, 0.6509], ["O", 0.9871, 0.6597, 0.7897], ["O", 0.3599, 0.1532, 0.7609], ["O", 0.0598, 0.0112, 0.9035], ["O", 0.8099, 0.1537, 0.6482], ["Hf", 0.2, 0.1353, 0.7344], ["O", 0.9685, 0.8001, 0.8489], ["O", 0.0708, 0.6294, 0.6925], ["P", 0.3608, 0.4854, 0.7336], ["O", 0.7486, 0.5025, 0.844], ["Hf", 0.5209, 0.2578, 0.929], ["O", 0.456, 0.4572, 0.9634], ["O", 0.6499, 0.3241, 0.9607], ["O", 0.9999, 0.342, 0.914], ["O", 0.2581, 0.8726, 0.9154], ["P", 0.7378, 0.8494, 0.6828], ["Hf", 0.8297, 0.832, 0.9378], ["O", 0.4911, 0.0247, 0.6514], ["O", 0.8078, 0.6791, 0.9615], ["O", 0.3575, 0.6078, 0.7479], ["Hf", 0.3843, 0.7395, 0.7817], ["O", 0.3882, 0.2357, 0.7044], ["Hf", 0.0095, 0.7759, 0.6884], ["O", 0.7259, 0.2932, 0.7095], ["O", 0.2172, 0.0006, 0.8095], ["O", 0.165, 0.3464, 0.6524], ["O", 0.2528, 0.5972, 0.911], ["O", 0.0303, 0.0827, 0.8513], ["Hf", 0.1225, 0.5107, 0.8779], ["O", 0.5906, 0.1549, 0.7669], ["O", 0.1308, 0.3432, 0.9599], ["O", 0.8643, 0.2064, 0.9588], ["Hf", 0.4368, 0.108, 0.7995], ["O", 0.041, 0.5915, 0.8489], ["O", 0.3236, 0.1718, 0.6497], ["Hf", 0.9728, 0.1684, 0.6752], ["O", 0.0511, 0.0672, 0.7643], ["O", 0.8849, 0.8651, 0.6842], ["Hf", 0.3574, 0.513, 0.9364], ["O", 0.7169, 0.6351, 0.7843], ["O", 0.8351, 0.3589, 0.7933], ["Hf", 0.8897, 0.9089, 0.8717], ["O", 0.2828, 0.343, 0.9127], ["O", 0.3939, 0.9071, 0.8029], ["O", 0.501, 0.5242, 0.8535], ["O", 0.004, 0.4766, 0.9597], ["O", 0.5088, 0.5039, 0.7339], ["O", 0.8161, 0.8363, 0.7423], ["Hf", 0.0937, 0.0863, 0.8089], ["O", 0.2281, 0.6326, 0.8081], ["O", 0.517, 0.9753, 0.9605], ["O", 0.8689, 0.9489, 0.8046]]}, "structure_after_r2scan": {"lattice_angstrom": [[9.567, 5.524, 0.0], [-9.567, 5.524, 0.0], [0.0, 0.0, 45.936]], "sites_fractional": [["Ga", 0.9993, 0.4984, 0.6081], ["Ga", 0.1625, 0.8328, 0.6139], ["Ga", 0.9995, 0.0043, 0.6092], ["Ga", 0.1638, 0.3328, 0.61], ["Ga", 0.33, 0.6648, 0.6121], ["Ga", 0.3318, 0.1656, 0.6086], ["Ga", 0.4991, 0.4973, 0.6116], ["Ga", 0.6692, 0.8313, 0.6114], ["Ga", 0.4963, 0.9982, 0.6106], ["Ga", 0.6678, 0.3284, 0.6121], ["Ga", 0.8394, 0.6628, 0.6136], ["Ga", 0.8295, 0.1627, 0.6083], ["N", 0.1657, 0.6705, 0.5971], ["N", 0.3289, 0.996, 0.5972], ["N", 0.169, 0.1704, 0.5955], ["N", 0.3328, 0.5, 0.5971], ["N", 0.5001, 0.8315, 0.5986], ["N", 0.503, 0.3313, 0.5974], ["N", 0.6699, 0.6634, 0.5988], ["N", 0.8287, 0.9959, 0.5954], ["N", 0.6619, 0.163, 0.5962], ["N", 0.8297, 0.4952, 0.5967], ["N", 0.9993, 0.8344, 0.5981], ["N", 0.9982, 0.3291, 0.5955], ["Ga", 0.1672, 0.6684, 0.5547], ["Ga", 0.3321, 0.9986, 0.5546], ["Ga", 0.167, 0.1676, 0.5537], ["Ga", 0.3333, 0.5002, 0.5547], ["Ga", 0.5002, 0.833, 0.5551], ["Ga", 0.5012, 0.3335, 0.5547], ["Ga", 0.6678, 0.6661, 0.5554], ["Ga", 0.8324, 0.9991, 0.5537], ["Ga", 0.6657, 0.1667, 0.5541], ["Ga", 0.832, 0.4994, 0.5545], ["Ga", 0.0001, 0.8329, 0.5552], ["Ga", 0.0002, 0.3326, 0.5536], ["N", 0.0, 0.5, 0.5403], ["N", 0.1667, 0.8333, 0.5403], ["N", 0.0, 0.0, 0.5403], ["N", 0.1667, 0.3333, 0.5403], ["N", 0.3333, 0.6667, 0.5403], ["N", 0.3333, 0.1667, 0.5403], ["N", 0.5, 0.5, 0.5403], ["N", 0.6667, 0.8333, 0.5403], ["N", 0.5, 0.0, 0.5403], ["N", 0.6667, 0.3333, 0.5403], ["N", 0.8333, 0.6667, 0.5403], ["N", 0.8333, 0.1667, 0.5403], ["Ga", 0.0, 0.5, 0.4977], ["Ga", 0.1667, 0.8333, 0.4977], ["Ga", 0.0, 0.0, 0.4977], ["Ga", 0.1667, 0.3333, 0.4977], ["Ga", 0.3333, 0.6667, 0.4977], ["Ga", 0.3333, 0.1667, 0.4977], ["Ga", 0.5, 0.5, 0.4977], ["Ga", 0.6667, 0.8333, 0.4977], ["Ga", 0.5, 0.0, 0.4977], ["Ga", 0.6667, 0.3333, 0.4977], ["Ga", 0.8333, 0.6667, 0.4977], ["Ga", 0.8333, 0.1667, 0.4977], ["N", 0.1667, 0.6667, 0.4838], ["N", 0.3333, 1.0, 0.4838], ["N", 0.1667, 0.1667, 0.4838], ["N", 0.3333, 0.5, 0.4838], ["N", 0.5, 0.8333, 0.4838], ["N", 0.5, 0.3333, 0.4838], ["N", 0.6667, 0.6667, 0.4838], ["N", 0.8333, 1.0, 0.4838], ["N", 0.6667, 0.1667, 0.4838], ["N", 0.8333, 0.5, 0.4838], ["N", 0.0, 0.8333, 0.4838], ["N", 1.0, 0.3333, 0.4838], ["Ga", 0.1667, 0.6667, 0.4412], ["Ga", 0.3333, 1.0, 0.4412], ["Ga", 0.1667, 0.1667, 0.4412], ["Ga", 0.3333, 0.5, 0.4412], ["Ga", 0.5, 0.8333, 0.4412], ["Ga", 0.5, 0.3333, 0.4412], ["Ga", 0.6667, 0.6667, 0.4412], ["Ga", 0.8333, 1.0, 0.4412], ["Ga", 0.6667, 0.1667, 0.4412], ["Ga", 0.8333, 0.5, 0.4412], ["Ga", 0.0, 0.8333, 0.4412], ["Ga", 1.0, 0.3333, 0.4412], ["N", 0.0, 0.5, 0.4272], ["N", 0.1667, 0.8333, 0.4272], ["N", 0.0, 0.0, 0.4272], ["N", 0.1667, 0.3333, 0.4272], ["N", 0.3333, 0.6667, 0.4272], ["N", 0.3333, 0.1667, 0.4272], ["N", 0.5, 0.5, 0.4272], ["N", 0.6667, 0.8333, 0.4272], ["N", 0.5, 0.0, 0.4272], ["N", 0.6667, 0.3333, 0.4272], ["N", 0.8333, 0.6667, 0.4272], ["N", 0.8333, 0.1667, 0.4272], ["Ga", 0.0, 0.5, 0.3846], ["Ga", 0.1667, 0.8333, 0.3846], ["Ga", 0.0, 0.0, 0.3846], ["Ga", 0.1667, 0.3333, 0.3846], ["Ga", 0.3333, 0.6667, 0.3846], ["Ga", 0.3333, 0.1667, 0.3846], ["Ga", 0.5, 0.5, 0.3846], ["Ga", 0.6667, 0.8333, 0.3846], ["Ga", 0.5, 0.0, 0.3846], ["Ga", 0.6667, 0.3333, 0.3846], ["Ga", 0.8333, 0.6667, 0.3846], ["Ga", 0.8333, 0.1667, 0.3846], ["N", 0.1667, 0.6667, 0.3707], ["N", 0.3333, 1.0, 0.3707], ["N", 0.1667, 0.1667, 0.3707], ["N", 0.3333, 0.5, 0.3707], ["N", 0.5, 0.8333, 0.3707], ["N", 0.5, 0.3333, 0.3707], ["N", 0.6667, 0.6667, 0.3707], ["N", 0.8333, 1.0, 0.3707], ["N", 0.6667, 0.1667, 0.3707], ["N", 0.8333, 0.5, 0.3707], ["N", 0.0, 0.8333, 0.3707], ["N", 1.0, 0.3333, 0.3707], ["H", 0.3333, 1.0, 0.3485], ["H", 0.1667, 0.1667, 0.3485], ["H", 0.3333, 0.5, 0.3485], ["H", 0.5, 0.8333, 0.3485], ["H", 0.6667, 0.6667, 0.3485], ["H", 0.6667, 0.1667, 0.3485], ["H", 0.8333, 0.5, 0.3485], ["H", 0.0, 0.8333, 0.3485], ["H", 1.0, 0.3333, 0.3485], ["Ga", 0.9998, 0.5017, 0.002], ["Ga", 0.1645, 0.8347, 0.0029], ["Ga", 0.0046, 0.0007, 0.0002], ["Ga", 0.1659, 0.3354, 0.0016], ["Ga", 0.3337, 0.6678, 0.0011], ["Ga", 0.3405, 0.1707, 0.9998], ["Ga", 0.5014, 0.4986, 0.0004], ["Ga", 0.6704, 0.8396, 0.997], ["Ga", 0.5032, 0.9998, 0.999], ["Ga", 0.6688, 0.3366, 0.9992], ["Ga", 0.8332, 0.6727, 0.9975], ["Ga", 0.8349, 0.1703, 0.0005], ["N", 0.1664, 0.6673, 0.0147], ["N", 0.337, 0.0014, 0.0137], ["N", 0.1713, 0.1704, 0.0132], ["N", 0.3329, 0.5001, 0.0142], ["N", 0.503, 0.8333, 0.0135], ["N", 0.503, 0.3343, 0.0147], ["N", 0.6657, 0.6708, 0.0127], ["N", 0.8377, 0.0048, 0.0129], ["N", 0.6692, 0.1692, 0.0135], ["N", 0.8349, 0.5059, 0.0129], ["N", 0.9983, 0.8341, 0.0152], ["N", 0.9992, 0.3348, 0.015], ["Ga", 0.1669, 0.6667, 0.0571], ["Ga", 0.3347, 0.0007, 0.0564], ["Ga", 0.1675, 0.1669, 0.0563], ["Ga", 0.3338, 0.5002, 0.0566], ["Ga", 0.5013, 0.8336, 0.056], ["Ga", 0.5004, 0.3334, 0.0566], ["Ga", 0.6668, 0.6679, 0.0555], ["Ga", 0.8335, 0.0001, 0.056], ["Ga", 0.6668, 0.1672, 0.0561], ["Ga", 0.8329, 0.5014, 0.0559], ["Ga", 0.9987, 0.8327, 0.0569], ["Ga", 0.9995, 0.3331, 0.0573], ["N", 0.0, 0.5, 0.0705], ["N", 0.1667, 0.8333, 0.0705], ["N", 0.0, 0.0, 0.0705], ["N", 0.1667, 0.3333, 0.0705], ["N", 0.3333, 0.6667, 0.0705], ["N", 0.3333, 0.1667, 0.0705], ["N", 0.5, 0.5, 0.0705], ["N", 0.6667, 0.8333, 0.0705], ["N", 0.5, 0.0, 0.0705], ["N", 0.6667, 0.3333, 0.0705], ["N", 0.8333, 0.6667, 0.0705], ["N", 0.8333, 0.1667, 0.0705], ["Ga", 0.0, 0.5, 0.1131], ["Ga", 0.1667, 0.8333, 0.1131], ["Ga", 0.0, 0.0, 0.1131], ["Ga", 0.1667, 0.3333, 0.1131], ["Ga", 0.3333, 0.6667, 0.1131], ["Ga", 0.3333, 0.1667, 0.1131], ["Ga", 0.5, 0.5, 0.1131], ["Ga", 0.6667, 0.8333, 0.1131], ["Ga", 0.5, 0.0, 0.1131], ["Ga", 0.6667, 0.3333, 0.1131], ["Ga", 0.8333, 0.6667, 0.1131], ["Ga", 0.8333, 0.1667, 0.1131], ["N", 0.1667, 0.6667, 0.127], ["N", 0.3333, 1.0, 0.127], ["N", 0.1667, 0.1667, 0.127], ["N", 0.3333, 0.5, 0.127], ["N", 0.5, 0.8333, 0.127], ["N", 0.5, 0.3333, 0.127], ["N", 0.6667, 0.6667, 0.127], ["N", 0.8333, 1.0, 0.127], ["N", 0.6667, 0.1667, 0.127], ["N", 0.8333, 0.5, 0.127], ["N", 0.0, 0.8333, 0.127], ["N", 1.0, 0.3333, 0.127], ["Ga", 0.1667, 0.6667, 0.1696], ["Ga", 0.3333, 1.0, 0.1696], ["Ga", 0.1667, 0.1667, 0.1696], ["Ga", 0.3333, 0.5, 0.1696], ["Ga", 0.5, 0.8333, 0.1696], ["Ga", 0.5, 0.3333, 0.1696], ["Ga", 0.6667, 0.6667, 0.1696], ["Ga", 0.8333, 1.0, 0.1696], ["Ga", 0.6667, 0.1667, 0.1696], ["Ga", 0.8333, 0.5, 0.1696], ["Ga", 0.0, 0.8333, 0.1696], ["Ga", 1.0, 0.3333, 0.1696], ["N", 0.0, 0.5, 0.1836], ["N", 0.1667, 0.8333, 0.1836], ["N", 0.0, 0.0, 0.1836], ["N", 0.1667, 0.3333, 0.1836], ["N", 0.3333, 0.6667, 0.1836], ["N", 0.3333, 0.1667, 0.1836], ["N", 0.5, 0.5, 0.1836], ["N", 0.6667, 0.8333, 0.1836], ["N", 0.5, 0.0, 0.1836], ["N", 0.6667, 0.3333, 0.1836], ["N", 0.8333, 0.6667, 0.1836], ["N", 0.8333, 0.1667, 0.1836], ["Ga", 0.0, 0.5, 0.2262], ["Ga", 0.1667, 0.8333, 0.2262], ["Ga", 0.0, 0.0, 0.2262], ["Ga", 0.1667, 0.3333, 0.2262], ["Ga", 0.3333, 0.6667, 0.2262], ["Ga", 0.3333, 0.1667, 0.2262], ["Ga", 0.5, 0.5, 0.2262], ["Ga", 0.6667, 0.8333, 0.2262], ["Ga", 0.5, 0.0, 0.2262], ["Ga", 0.6667, 0.3333, 0.2262], ["Ga", 0.8333, 0.6667, 0.2262], ["Ga", 0.8333, 0.1667, 0.2262], ["N", 0.1667, 0.6667, 0.2401], ["N", 0.3333, 1.0, 0.2401], ["N", 0.1667, 0.1667, 0.2401], ["N", 0.3333, 0.5, 0.2401], ["N", 0.5, 0.8333, 0.2401], ["N", 0.5, 0.3333, 0.2401], ["N", 0.6667, 0.6667, 0.2401], ["N", 0.8333, 1.0, 0.2401], ["N", 0.6667, 0.1667, 0.2401], ["N", 0.8333, 0.5, 0.2401], ["N", 0.0, 0.8333, 0.2401], ["N", 1.0, 0.3333, 0.2401], ["H", 0.3333, 1.0, 0.2623], ["H", 0.1667, 0.1667, 0.2623], ["H", 0.3333, 0.5, 0.2623], ["H", 0.5, 0.8333, 0.2623], ["H", 0.6667, 0.6667, 0.2623], ["H", 0.6667, 0.1667, 0.2623], ["H", 0.8333, 0.5, 0.2623], ["H", 0.0, 0.8333, 0.2623], ["H", 1.0, 0.3333, 0.2623], ["O", 0.688, 0.3118, 0.6534], ["Hf", 0.3219, 0.0287, 0.6779], ["O", 0.7932, 0.9674, 0.9027], ["O", 0.529, 0.6441, 0.9114], ["O", 0.9608, 0.3352, 0.692], ["O", 0.5605, 0.325, 0.8079], ["O", 0.1377, 0.3487, 0.8624], ["O", 0.1678, 0.8631, 0.655], ["O", 0.1844, 0.2696, 0.8061], ["O", 0.7089, 0.889, 0.9571], ["O", 0.6753, 0.821, 0.6518], ["O", 0.6047, 0.4018, 0.8947], ["O", 0.845, 0.141, 0.7531], ["Hf", 0.197, 0.0029, 0.9359], ["O", 0.9729, 0.7237, 0.7379], ["Hf", 0.4121, 0.0108, 0.8826], ["O", 0.988, 0.5048, 0.7475], ["O", 0.1647, 0.9589, 0.7076], ["Hf", 0.7593, 0.4776, 0.798], ["O", 0.9974, 0.472, 0.6469], ["O", 0.5883, 0.1495, 0.912], ["P", 0.0031, 0.3466, 0.947], ["O", 0.3336, 0.2814, 0.8535], ["O", 0.8899, 0.6459, 0.6513], ["Hf", 0.3188, 0.325, 0.6727], ["Hf", 0.8218, 0.3036, 0.753], ["Hf", 0.8539, 0.4573, 0.6787], ["O", 0.2929, 0.8535, 0.8573], ["O", 0.0002, 0.0564, 0.6461], ["O", 0.3221, 0.6004, 0.8558], ["O", 0.7478, 0.9926, 0.6925], ["Hf", 0.1865, 0.2037, 0.8839], ["Hf", 0.1726, 0.7833, 0.8228], ["O", 0.6299, 0.7204, 0.7021], ["Hf", 0.3049, 0.4325, 0.8304], ["O", 0.2537, 0.3385, 0.7471], ["O", 0.6015, 0.8382, 0.7844], ["P", 0.04, 0.6579, 0.7569], ["O", 0.4855, 0.1419, 0.8479], ["Hf", 0.5316, 0.2423, 0.7334], ["O", 0.3098, 0.6502, 0.9612], ["Hf", 0.9048, 0.6317, 0.8726], ["O", 0.3043, 0.4716, 0.7004], ["Hf", 0.1765, 0.6957, 0.9348], ["O", 0.335, 0.1354, 0.9019], ["O", 0.1996, 0.7436, 0.756], ["O", 0.3502, 0.1584, 0.9592], ["Hf", 0.4899, 0.7267, 0.8791], ["O", 0.66, 0.799, 0.8523], ["Hf", 0.7158, 0.6306, 0.7349], ["O", 0.5182, 0.9049, 0.8961], ["Hf", 0.5464, 0.3564, 0.8529], ["O", 0.2978, 0.6478, 0.651], ["O", 0.415, 0.5904, 0.7997], ["Hf", 0.8112, 0.9645, 0.7704], ["O", 0.1189, 0.1814, 0.7007], ["O", 0.4847, 0.0692, 0.7054], ["O", 0.0264, 0.9944, 0.9605], ["O", 0.1508, 0.8256, 0.9629], ["Hf", 0.6542, 0.1274, 0.6768], ["O", 0.8412, 0.7507, 0.896], ["O", 0.0235, 0.6062, 0.9052], ["O", 0.6974, 0.4283, 0.7529], ["Hf", 0.1529, 0.5177, 0.6762], ["Hf", 0.6584, 0.0195, 0.9284], ["O", 0.796, 0.58, 0.7011], ["Hf", 0.6161, 0.6979, 0.8111], ["O", 0.4695, 0.4612, 0.6504], ["O", 0.9861, 0.6569, 0.7889], ["O", 0.3557, 0.1501, 0.7606], ["O", 0.0603, 0.0081, 0.9068], ["O", 0.8036, 0.1479, 0.6479], ["Hf", 0.1863, 0.1271, 0.7356], ["O", 0.9783, 0.8001, 0.848], ["O", 0.0609, 0.6228, 0.6923], ["P", 0.3527, 0.4782, 0.733], ["O", 0.7602, 0.5023, 0.8436], ["Hf", 0.5297, 0.2825, 0.9293], ["O", 0.469, 0.465, 0.9615], ["O", 0.6635, 0.3416, 0.9601], ["O", 0.0135, 0.3562, 0.9144], ["O", 0.2635, 0.8827, 0.915], ["P", 0.7279, 0.8426, 0.6832], ["Hf", 0.8566, 0.863, 0.9342], ["O", 0.4852, 0.0192, 0.6513], ["O", 0.8294, 0.7084, 0.9592], ["O", 0.3508, 0.6054, 0.7447], ["Hf", 0.3667, 0.7321, 0.7794], ["O", 0.3765, 0.2284, 0.7043], ["Hf", 0.0008, 0.7706, 0.6881], ["O", 0.7203, 0.2875, 0.7094], ["O", 0.219, 0.9979, 0.8113], ["O", 0.1556, 0.3367, 0.6521], ["O", 0.2774, 0.6257, 0.9077], ["O", 0.0361, 0.0799, 0.8535], ["Hf", 0.1303, 0.514, 0.8772], ["O", 0.5921, 0.1588, 0.7648], ["O", 0.1325, 0.3452, 0.9606], ["O", 0.8656, 0.2119, 0.9573], ["Hf", 0.438, 0.109, 0.7978], ["O", 0.0474, 0.5972, 0.8504], ["O", 0.3161, 0.1635, 0.6494], ["Hf", 0.9639, 0.1571, 0.6753], ["O", 0.0391, 0.0481, 0.7665], ["O", 0.8774, 0.8647, 0.686], ["Hf", 0.3663, 0.5222, 0.9359], ["O", 0.707, 0.6284, 0.7848], ["O", 0.8318, 0.3508, 0.7939], ["Hf", 0.8687, 0.9016, 0.8654], ["O", 0.2784, 0.3517, 0.9131], ["O", 0.3891, 0.9093, 0.799], ["O", 0.5201, 0.5235, 0.8401], ["O", 0.0099, 0.4829, 0.96], ["O", 0.4997, 0.4925, 0.7338], ["O", 0.7997, 0.8295, 0.744], ["Hf", 0.0848, 0.0684, 0.8103], ["O", 0.2183, 0.6448, 0.8074], ["O", 0.5346, 0.9942, 0.9605], ["O", 0.8626, 0.9321, 0.8122]]}, "definitions": "The barrier for holes is the channel's valence edge less the insulator's, and that for electrons is the insulator's conduction edge less the channel's. By our own rule, the glass's valence edge passes over one filled level for every 20 anions, which in oxides usually puts it 0.2 to 0.7 eV under the highest, and with nitrogen can put it further. Its conduction edge passes over up to as many empty levels that are spread over fewer than ten atoms.", "run_times": ["r²SCAN and HSE06 on the channel's crystal (4 atoms): 11 s on 16 vCPUs (Intel Xeon).", "melt, quench and vibrations of the glass with PET-MAD, 6 runs (110 atoms): 2,249 to 2,726 s each on 4 vCPUs (AMD EPYC).", "r²SCAN relaxation of the glass in the DFT code, 6 runs (110 atoms): 255 to 842 s each on 16 vCPUs (AMD EPYC).", "levels of the glass in the DFT code, once with HSE06 and twice with dielectric-dependent PBE0, 6 runs (110 atoms): 584 to 987 s each on 16 vCPUs (AMD EPYC, Intel Xeon).", "melt and quench of the insulator on the channel with PET-MAD, 10 runs (287 atoms): 633 to 1,623 s each on 16 vCPUs (AMD EPYC, Intel Xeon).", "r²SCAN relaxation of the stack in the DFT code, 10 runs (377 atoms): 579 to 1,246 s each on 16 vCPUs (AMD EPYC)."]}